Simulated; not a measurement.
{"formula": "Ca3La3YS8", "space_group": "R-3m", "property": "optical response and colour of a metal", "method": {"name": "r²SCAN+rVV10", "program": "dft", "known_error": "In our tests on 21 metals, its reflectance near 633 nm missed the measured one by 4 percentage points in the median, but by 19 to 28 in copper, TiN and AuAl₂, and in an earlier test by 38 in VN."}, "notes": ["The spectrum is that of independent particles, without local fields or spin–orbit coupling. The free electrons' damping isn't calculated, but taken as 0.1 eV. The transitions between bands are smeared by 0.1 eV, and their lifetimes, which would smooth peaks and dips, are left out.", "A reflectance is a flat surface's at normal incidence, and the colour is that of its mirror reflection in daylight. They and ε are means over polarisations. The film is free-standing and has that mean ε, and the sunlight is AM1.5G. The sphere is far smaller than the wavelength, and a value for a range is a mean over photon energy.", "r²SCAN+rVV10 misplaces the f levels of La, so the transitions from or to them are unreliable.", "The lowest plasmon is taken as the first energy at which ε₁ rises through zero with an ε₂ under 2, or under 5 if that zero is sharp. The strongest peak of energy loss can lie far higher."], "values": {"unscreened_plasma_energy_of_free_electrons_eV": 3.06, "polarisation_of_plasmon_and_onset": "none, as they are those of the mean ε", "lowest_plasmon_eV": 1.37, "interband_onset_eV": null, "width_of_clear_window_above_plasmon_eV": 0.57, "reflectance_percent": {"450 nm": 13, "550 nm": 10, "633 nm": 11, "650 nm": 10}, "permittivity_at_633_nm": {"ε1": 3.5, "ε2": 1.2}, "interband_ε2": {"0.5 eV": 1.0, "0.75 eV": 4.5, "1 eV": 1.3, "1.25 eV": 0.62, "1.5 eV": 0.49, "2 eV": 1.2, "3 eV": 0.29, "5 eV": 4.1}, "colour_CIELAB": {"L*": 39, "a*": 5, "b*": -7, "C*": 9}, "sunlight_absorbed_by_an_opaque_piece_percent": 72, "daylight_through_a_10_nm_film_percent": 87, "width_of_hyperbolic_range_eV": 0.0, "absorption_of_a_small_sphere_in_water_um2_per_um3": {"400 to 700 nm": 3.4, "700 to 1350 nm": 21}, "mean_interband_ε2_from_800_to_2500_nm": 1.7}, "structure": {"cell": {"a": 8.159, "c": 19.767}, "sites": [["Ca", "9d", 0.5, 0, 0.5], ["La", "9e", 0.5, 0, 0], ["Y", "3a", 0, 0, 0], ["S", "6c", 0, 0, 0.246], ["S", "18h", 0.1581, 0.8419, 0.0816]], "relaxed_in": "r²SCAN+rVV10", "starting_structure": "a calculated one from the Alexandria database"}, "ground_state": {"method": "r²SCAN+rVV10", "program": "dft", "energy_above_hull_meV_per_atom": 72, "magnetic_order": "none"}, "notes_on_the_results": {"notes": ["The free electrons' plasma energy is 3.06 eV (3.1 across c and 3.0 along c). With the transitions between bands, the lowest plasmon lies at 1.37 eV, where the mean ε₁ rises through zero and ε₂, with the free electrons' part, is 0.91. By axis, the lowest plasmons are: 1.38 eV across c and 1.35 eV along c.", "Up to 8 eV, the mean ε₂ of the transitions between bands has local peaks of 4.5 at 0.8 eV, 1.4 at 2.1 eV and 8.4 at 6.9 eV. It is already over 1 at 0.3 eV, the lowest energy that is looked at, so no onset is given. But it falls under 1 higher up. Counting only energies below 5 eV, it stays there longest from 2.30 eV, and that stretch ends at 3.51 eV. It stays under 1 from the plasmon up to 1.94 eV, which is a clear window of 0.57 eV.", "At 633 nm, depending on the polarisation, it reflects 13% across c and 7% along c, a contrast of 6 points.", "Between 0.5 and 5 eV, a small sphere of it in water absorbs with its most prominent peak at 1.11 eV, where its cross-section for each volume is 73 μm² per μm³ and ε is −3.0 + 1.3i for the polarisation that absorbs most. The sphere's plasmon needs ε₁ near −3.5 and a small ε₂.", "From 7.54 eV to 7.74 eV, ε₁ is negative for one polarisation and positive for another. But to count as hyperbolic it has to be larger in size than ε₂ in both, and no such range is 0.05 eV wide. Within that stretch it comes nearest at 7.67 eV, where ε is −0.76 + 7.1i across c and 0.77 + 7.6i along c.", "The remaining notes are on the crystal's structure and ground state.", "The ground state's Fermi level lies about 0.8 eV above a gap of about 2.1 eV, with 2 electrons between them for every 15 atoms."]}, "run_times": {"this_property": ["r²SCAN+rVV10 single point with independent-particle optics (15 atoms, 196 k-points, 98-point k-mesh for the optics, 224 bands, k·p interpolation between the k-points): 55 s on 16 vCPUs (AMD EPYC)."]}}